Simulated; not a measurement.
{"material": "amorphous SiO₂/largely crystalline HfO₂ with an oxide layer of 75% Zr and 25% Sn", "family": "dipole layers between amorphous silica and largely crystalline hafnia", "design": {"dopant": "Zr", "codopant": "Sn", "share": 25}, "added_cations_1e14_per_cm2": {"Sn": 1.81, "Zr": 5.44}, "method": "Learned potentials made this structure. NEP89 quenched the two films, and PET-MAD relaxed them, and then, with every mass set to 25 u, melted the middle of the stack at 5000 K, held it at 3200 K for 4.5 ps, cooled it to 1400 K in 9 ps and then to 100 K, and relaxed it. r²SCAN at 500 eV (PAW, Γ point, dipole correction) then relaxed it for up to 12 steps, towards 0.12 eV/Å. Atoms tagged 0 stayed where the potentials put them, and those tagged 2 moved as one body. The undoped stacks' and crystalline oxides' values were calculated beforehand in the DFT code, with the same PAW files. A threshold shift is the vacuum step of a blank, which is the same stack with a layer of HfO₂, less this stack's.", "check_against_measurements": "This method missed its check: for six elements, differences between mean shifts were 0.32 V off, where 0.25 was allowed and predicting no change gives 0.44. That supports a large change's direction, and not its size. The other quantities are unchecked. No measured shift was compared for Sn. No measured shift was compared for Zr.", "limits": "There is no silicon channel, gate metal or fixed charge, and the layer was put at the interface by hand. The potentials have no explicit long-range electrostatics. PET-MAD's energies favour large dipoles more than r²SCAN's do, so it probably exaggerates differences between layers. The slab's free faces can set its gap. The melt's height is fixed by an assumed volume for each oxide, which the added thickness mostly repeats.", "note": "This is one small glass. Its step scatters from glass to glass by 0.6 to 1.2 V, depending on the layer, so only the mean of many is a prediction. A state's shares are as the DFT code divides it among the atoms, and another division would give other shares.", "zero_of_the_shifts": "The blank only adds HfO₂ to HfO₂, which should shift nothing, yet its vacuum step lies 0.26 ± 0.05 V from that of the stack with no layer, for an unknown cause. So the zero of these shifts is unsure by about that much, and those from the blank were mostly more negative than the measured ones. This layer's mean shift is negative from the blank and positive from the stack with no layer, so the calculation doesn't show which way it moves a threshold.", "threshold_shift_of_all_cells_V": {"mean": -0.15, "standard_error": 0.069, "cells": 124, "mean_from_the_stack_with_no_layer": 0.107}, "left_out_of_the_mean_because": "the gap was under 0.2 eV", "r2SCAN": {"vacuum_step_hafnia_less_silica_eV": -0.595, "slab_gap_eV": 0.034, "highest_filled_state_shares": {"O": 0.95, "Si": 0.0, "Hf": 0.04, "Zr": 0.0, "Sn": 0.0}, "lowest_empty_state_shares": {"O": 0.94, "Si": 0.0, "Hf": 0.04, "Zr": 0.01, "Sn": 0.01}, "threshold_shift_V": -0.634, "largest_force_left_eV_per_angstrom": 0.263, "dopants": {"Sn": {"effective_coordination_number": 3.55, "oxygen_bond_angstrom": 2.042, "share_of_its_oxygens_on_Si": 0.25, "share_of_its_oxygens_on_Hf": 0.75}, "Zr": {"effective_coordination_number": 5.44, "oxygen_bond_angstrom": 2.089, "share_of_its_oxygens_on_Si": 0.35, "share_of_its_oxygens_on_Hf": 0.54}}, "Si_O_Si_bridges": 39, "oxygens_on_one_Si": 17, "O_O_bonds": 0}, "structure_from_the_learned_potentials": {"cell_angstrom": [10.5, 10.5, 29.0], "elements": "O Si O O Si Si O O O O O Si O Si O Si O O Si O O O O Si Si O Si O Si O Si O O O Si Si O O Si O O O Si O Si O Si Si Si O O O Si Si O O O Si O O O O O O O Si O O O O O O O O O Hf Hf O O O O O O O O Hf O O O O O O O Hf O O O O O O Hf Hf O O O O Hf O Hf Hf O O O Hf Hf O O O O Hf O O O Hf O Hf O O O Hf Hf Hf O Hf O Hf O Hf Hf Hf Hf O O Hf O Zr O O O Sn Zr Zr Zr Sn O O O O O Zr O O O O O Zr O O", "tags": "100000110010011000101101101111001010101110010001001100001110001000001010212211122222122112221212211112211111122111121221112122222222221111221111111111111111111111111111", "positions_angstrom": [[8.321, 9.456, 9.486], [5.124, 1.172, 6.087], [5.323, 3.706, 8.425], [8.865, 1.651, 5.79], [7.66, 2.62, 6.309], [10.136, 1.412, 6.76], [6.094, 10.015, 10.996], [1.701, 9.495, 10.187], [8.237, 4.099, 6.056], [4.528, 6.225, 8.431], [0.157, 5.806, 12.399], [8.641, 9.618, 7.917], [7.549, 8.554, 5.065], [1.774, 9.322, 11.814], [1.503, 2.154, 9.682], [0.167, 6.698, 8.451], [8.772, 8.165, 7.215], [3.753, 8.69, 8.892], [2.932, 10.03, 9.279], [9.89, 0.076, 7.638], [8.596, 4.723, 11.209], [4.52, 1.37, 12.411], [0.75, 8.021, 7.655], [10.001, 5.442, 10.994], [0.556, 7.098, 13.36], [2.434, 0.303, 7.951], [7.139, 8.884, 10.486], [7.862, 8.271, 11.779], [2.076, 3.404, 10.585], [3.194, 4.237, 9.763], [5.025, 7.752, 8.476], [9.002, 6.321, 5.246], [6.056, 1.936, 10.178], [10.246, 2.674, 7.789], [9.614, 1.38, 14.752], [6.013, 2.256, 8.622], [0.561, 8.376, 12.334], [3.163, 4.462, 7.028], [10.481, 2.644, 9.413], [2.198, 3.14, 12.116], [3.862, 0.537, 10.109], [3.552, 1.296, 5.707], [1.809, 5.321, 6.725], [1.63, 0.276, 12.452], [9.44, 5.14, 6.275], [1.423, 5.681, 8.278], [2.34, 0.419, 6.341], [3.41, 3.663, 16.033], [8.935, 7.883, 5.606], [7.305, 10.165, 7.192], [3.195, 8.599, 12.228], [2.001, 6.776, 13.948], [4.047, 4.688, 8.42], [1.264, 8.144, 6.106], [5.156, 1.198, 7.725], [0.493, 4.634, 6.005], [6.222, 7.868, 9.572], [5.163, 0.835, 11.038], [9.316, 2.048, 10.302], [9.471, 5.82, 7.752], [0.996, 1.225, 5.935], [10.416, 8.448, 5.202], [9.559, 2.475, 13.482], [2.024, 6.709, 5.859], [6.22, 2.295, 5.597], [6.49, 9.203, 6.144], [7.465, 2.416, 7.913], [5.609, 8.139, 7.0], [10.214, 6.728, 9.996], [2.268, 9.375, 5.818], [0.441, 4.168, 10.243], [5.518, 10.246, 5.41], [4.484, 5.06, 23.885], [8.569, 1.726, 18.947], [6.968, 10.309, 22.117], [8.443, 3.309, 23.504], [1.667, 8.677, 18.732], [5.376, 5.065, 20.148], [5.805, 1.667, 15.704], [1.718, 3.306, 22.118], [4.486, 8.558, 23.881], [6.965, 3.31, 22.122], [9.691, 3.318, 21.917], [4.486, 1.559, 23.882], [4.828, 9.078, 18.237], [5.853, 5.06, 22.412], [4.444, 10.311, 21.924], [6.178, 3.26, 18.255], [8.662, 1.837, 15.982], [1.718, 6.806, 22.12], [2.044, 1.554, 23.932], [9.738, 1.561, 23.87], [0.225, 6.384, 17.322], [0.605, 5.056, 22.403], [3.076, 1.475, 19.856], [7.298, 8.56, 23.933], [2.043, 5.054, 23.933], [4.525, 8.66, 15.796], [2.644, 6.796, 18.657], [5.689, 1.438, 20.451], [1.503, 5.064, 18.213], [0.608, 8.555, 22.401], [4.44, 6.811, 21.926], [6.808, 10.176, 16.952], [0.369, 1.625, 20.3], [8.442, 4.813, 19.419], [7.199, 1.591, 17.373], [3.056, 3.862, 18.829], [6.033, 5.684, 15.055], [0.608, 1.555, 22.4], [7.299, 1.558, 23.932], [2.142, 4.581, 16.334], [9.143, 10.399, 14.229], [9.641, 10.49, 19.774], [4.621, 3.013, 19.659], [2.044, 8.557, 23.932], [0.419, 10.432, 18.224], [6.967, 6.809, 22.122], [1.721, 10.307, 22.115], [4.386, 7.105, 19.735], [7.579, 5.255, 16.548], [7.42, 7.213, 14.857], [9.737, 5.062, 23.877], [9.746, 3.386, 19.759], [9.738, 8.558, 23.873], [8.444, 6.807, 23.505], [4.438, 3.314, 21.927], [9.691, 6.81, 21.916], [7.296, 5.059, 23.935], [3.189, 3.305, 23.511], [8.444, 10.308, 23.502], [5.856, 1.558, 22.41], [9.694, 10.31, 21.916], [3.191, 10.305, 23.508], [0.35, 8.757, 20.188], [8.46, 2.824, 11.964], [3.047, 8.787, 20.136], [6.85, 8.703, 18.304], [3.19, 6.805, 23.511], [5.856, 8.56, 22.41], [4.407, 10.387, 19.776], [3.546, 0.246, 14.618], [0.624, 4.851, 20.172], [9.09, 6.618, 16.25], [6.421, 4.235, 13.822], [8.069, 8.792, 13.734], [2.758, 10.254, 17.826], [0.736, 1.438, 15.016], [5.121, 1.131, 18.225], [3.346, 6.234, 12.488], [4.468, 0.056, 16.607], [5.581, 2.399, 13.934], [1.78, 1.631, 18.308], [6.805, 5.087, 18.472], [8.45, 7.928, 17.418], [3.126, 2.172, 16.744], [5.867, 6.795, 18.274], [4.855, 6.803, 13.779], [4.766, 4.594, 16.194], [4.495, 8.935, 13.931], [7.924, 9.637, 19.584], [5.692, 8.549, 20.355], [3.595, 3.152, 14.434], [9.885, 7.378, 14.435], [0.436, 3.214, 18.108], [2.267, 1.6, 13.752], [6.308, 9.623, 13.765], [7.006, 1.813, 12.625]]}, "structure_after_r2SCAN": {"cell_angstrom": [10.5, 10.5, 29.0], "elements": "O Si O O Si Si O O O O O Si O Si O Si O O Si O O O O Si Si O Si O Si O Si O O O Si Si O O Si O O O Si O Si O Si Si Si O O O Si Si O O O Si O O O O O O O Si O O O O O O O O O Hf Hf O O O O O O O O Hf O O O O O O O Hf O O O O O O Hf Hf O O O O Hf O Hf Hf O O O Hf Hf O O O O Hf O O O Hf O Hf O O O Hf Hf Hf O Hf O Hf O Hf Hf Hf Hf O O Hf O Zr O O O Sn Zr Zr Zr Sn O O O O O Zr O O O O O Zr O O", "tags": "100000110010011000101101101111001010101110010001001100001110001000001010212211122222122112221212211112211111122111121221112122222222221111221111111111111111111111111111", "positions_angstrom": [[8.303, 9.502, 9.488], [5.124, 1.172, 6.087], [5.323, 3.706, 8.425], [8.865, 1.651, 5.79], [7.66, 2.62, 6.309], [10.136, 1.412, 6.76], [6.072, 9.984, 11.08], [1.819, 9.526, 10.254], [8.237, 4.099, 6.056], [4.528, 6.225, 8.431], [0.328, 5.819, 12.385], [8.641, 9.618, 7.917], [7.549, 8.554, 5.065], [2.063, 9.312, 11.846], [1.418, 2.153, 9.744], [0.167, 6.698, 8.451], [8.772, 8.165, 7.215], [3.753, 8.69, 8.892], [2.973, 10.048, 9.259], [9.89, 0.076, 7.638], [8.632, 4.897, 11.256], [4.588, 1.554, 12.265], [0.75, 8.021, 7.655], [10.062, 5.514, 11.011], [0.886, 7.054, 13.31], [2.434, 0.303, 7.951], [7.148, 8.907, 10.489], [7.94, 8.338, 11.772], [2.034, 3.441, 10.55], [3.179, 4.232, 9.741], [5.025, 7.752, 8.476], [9.002, 6.321, 5.246], [6.149, 1.91, 10.161], [10.246, 2.674, 7.789], [9.96, 1.479, 14.61], [6.013, 2.256, 8.622], [0.86, 8.346, 12.325], [3.163, 4.462, 7.028], [10.41, 2.694, 9.43], [2.252, 3.22, 12.088], [3.921, 0.572, 10.046], [3.552, 1.296, 5.707], [1.809, 5.321, 6.725], [2.001, 0.231, 12.557], [9.44, 5.14, 6.275], [1.423, 5.681, 8.278], [2.34, 0.419, 6.341], [3.884, 3.786, 15.923], [8.935, 7.883, 5.606], [7.305, 10.165, 7.192], [3.502, 8.601, 12.258], [2.338, 6.659, 13.83], [4.047, 4.688, 8.42], [1.264, 8.144, 6.106], [5.156, 1.198, 7.725], [0.493, 4.634, 6.005], [6.221, 7.887, 9.588], [5.21, 0.844, 10.974], [9.2, 2.272, 10.345], [9.471, 5.82, 7.752], [0.996, 1.225, 5.935], [10.416, 8.448, 5.202], [9.697, 2.568, 13.389], [2.024, 6.709, 5.859], [6.22, 2.295, 5.597], [6.49, 9.203, 6.144], [7.465, 2.416, 7.913], [5.609, 8.139, 7.0], [10.25, 6.788, 10.0], [2.268, 9.375, 5.818], [0.462, 4.228, 10.241], [5.518, 10.246, 5.41], [5.034, 5.228, 23.79], [9.064, 1.836, 18.918], [7.518, 10.476, 22.022], [8.993, 3.477, 23.409], [2.183, 8.822, 18.67], [5.821, 5.228, 20.026], [6.261, 1.831, 15.749], [2.268, 3.474, 22.023], [5.036, 8.726, 23.786], [7.515, 3.478, 22.026], [10.24, 3.485, 21.822], [5.036, 1.727, 23.786], [5.281, 9.269, 18.151], [6.403, 5.228, 22.316], [4.993, 10.479, 21.829], [6.65, 3.393, 18.219], [9.137, 1.983, 15.924], [2.268, 6.974, 22.025], [2.594, 1.722, 23.836], [10.288, 1.729, 23.775], [0.572, 6.466, 17.3], [1.155, 5.224, 22.308], [3.548, 1.658, 20.03], [7.848, 8.728, 23.837], [2.593, 5.221, 23.838], [4.387, 8.892, 15.836], [3.131, 6.91, 18.584], [6.234, 1.548, 20.283], [1.941, 5.236, 18.129], [1.158, 8.723, 22.306], [4.99, 6.979, 21.831], [7.176, 10.476, 17.116], [0.905, 1.808, 20.184], [8.88, 4.945, 19.275], [7.75, 1.85, 17.307], [3.445, 3.866, 18.751], [6.548, 5.544, 14.787], [1.158, 1.723, 22.305], [7.849, 1.726, 23.836], [2.635, 4.712, 16.28], [9.461, 10.48, 14.168], [10.163, 10.627, 19.687], [5.067, 3.176, 19.65], [2.594, 8.725, 23.837], [0.946, 10.581, 18.144], [7.517, 6.976, 22.027], [2.271, 10.474, 22.02], [4.864, 7.247, 19.679], [7.975, 5.284, 16.424], [7.892, 7.027, 14.547], [10.287, 5.229, 23.782], [10.196, 3.554, 19.691], [10.288, 8.725, 23.777], [8.994, 6.975, 23.41], [4.988, 3.482, 21.831], [10.241, 6.978, 21.821], [7.846, 5.226, 23.84], [3.739, 3.473, 23.415], [8.994, 10.475, 23.407], [6.405, 1.726, 22.315], [10.244, 10.477, 21.821], [3.74, 10.473, 23.413], [0.9, 8.916, 20.113], [8.369, 3.003, 12.09], [3.551, 8.879, 20.098], [7.332, 8.843, 18.254], [3.74, 6.973, 23.415], [6.406, 8.727, 22.314], [4.805, 10.532, 19.752], [4.24, 0.588, 14.502], [1.104, 5.021, 20.078], [9.49, 6.674, 16.139], [6.858, 4.022, 13.539], [8.413, 8.823, 13.672], [3.274, 10.492, 17.972], [1.082, 1.607, 14.81], [5.298, 1.453, 18.243], [3.761, 6.216, 12.437], [4.91, 0.311, 16.56], [5.807, 2.153, 13.876], [2.284, 1.875, 18.451], [7.226, 5.234, 18.349], [8.716, 8.122, 17.02], [3.609, 2.287, 16.648], [6.346, 6.973, 18.2], [5.217, 6.811, 13.818], [5.267, 4.659, 16.08], [4.767, 8.92, 13.994], [8.604, 9.522, 19.507], [6.19, 8.732, 20.224], [3.977, 3.316, 14.321], [10.342, 7.471, 14.462], [0.89, 3.384, 18.046], [2.616, 1.778, 13.572], [6.626, 9.53, 14.054], [7.191, 1.569, 12.61]]}, "run_times": ["melt and quench of 2 cells with the learned potential PET-MAD, 64 runs (168 atoms): 4,384 to 7,392 s each on 4 vCPUs (AMD EPYC).", "r²SCAN relaxation, 128 runs (168 atoms): 112 to 1,447 s each on 16 vCPUs (AMD EPYC, Intel Xeon).", "HSE06 single point, 4 runs (168 atoms): 461 to 690 s each on 16 vCPUs (AMD EPYC, Intel Xeon)."]}